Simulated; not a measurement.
{"formula": "SrMnO3", "space_group": "Pm-3m", "property": "refractive index and optical absorption", "method": {"name": "r²SCAN+U by independent particles, moved to HSE06's gap, without excitons, local fields, phonons or spin–orbit coupling", "program": "dft", "known_error": "We have no test on magnets, and in our tests on 54 other crystals with direct gaps over 1.2 eV, it missed the refractive index measured below the gap by 3% on average."}, "notes": ["The onsets share the error of HSE06's gap. In our tests on 44 magnetic insulators of 3d metals, HSE06 missed the measured gap, mostly an edge of absorption, by 0.7 eV on average, and was usually too wide.", "The remaining notes are on the crystal's structure and ground state.", "In our tests on oxides, the gap in r²SCAN with a U missed measured ones by 0.5 eV on average, and was about as often too wide as too narrow.", "r²SCAN+U can choose the wrong magnetic order, or give one to a crystal that really has none."], "caution": "Some of these results are doubtful; see the notes after them.", "structure": {"cell": {"a": 3.798}, "sites": [["Sr", "1a", 0, 0, 0], ["Mn", "1b", 0.5, 0.5, 0.5], ["O", "3c", 0, 0.5, 0.5]], "relaxed_in": "r²SCAN+U (U = 1.7 eV on Mn)", "starting_structure": "a calculated one from the Open Quantum Materials Database"}, "values": {"refractive_index_at_long_wavelengths": 2.63, "electronic_permittivity": 6.93, "refractive_index_at_589_nm": 3.13, "abbe_number": null, "onset_of_direct_absorption_at_1_per_μm_eV": 2.36, "onset_above_band_gap_eV": 0.45, "onset_of_direct_absorption_at_10_per_μm_eV": 2.41, "direct_absorption_at_589_nm_per_μm": 0.049, "efficiency_of_an_ideal_solar_cell_0.5_μm_thick_by_direct_absorption_percent": 12.7}, "measured": ["Measured: electronic permittivity 7.6 (cubic perovskite, ceramic, 300 K, infrared reflectivity above the phonon frequencies)."], "ground_state": {"method": "r²SCAN+U", "program": "dft", "energy_above_hull_meV_per_atom": 40, "magnetic_order": "antiferromagnetic"}, "notes_on_the_results": {"notes": ["Every transition is moved up by 1.08 eV, which makes the least direct gap 1.91 eV, as in HSE06. That is also its band gap.", "The transition across r²SCAN+U's least direct gap is forbidden or nearly so: its Kane energy 2|p|²/m is under 0.01 eV. The first transition at that point whose mean Kane energy is 1 eV or more lies 0.50 eV higher.", "Direct absorption that is under 1 per μm, but can still matter in a thick piece, begins at the least direct gap of 1.91 eV.", "Up to 9 eV, the mean ε₂, smoothed by 0.1 eV, has peaks of 8.6 at 3.1 eV and 11 at 5.2 eV.", "Light of 589 nm lies above the direct gap, so the index there is the real part of a complex one, which we haven't tested and which can change fast with the wavelength. The index rises by 0.4046 from 656 to 486 nm, for an Abbe number of 5.3, which doesn't count, since the crystal absorbs at or near those wavelengths.", "Sunlight (AM1.5G) offers 16.8 mA/cm² above the band gap of 1.91 eV, of which a film 500 nm thick on a mirror, with no reflection at its front, absorbs 8.7. With only the radiative loss of a perfect absorber with that gap, a film's efficiency would be 12.7%. That is as uncertain as the absorption near the edge.", "The shift exceeds the gap that it corrects, so the strength of the absorption near the edge is uncertain. Where that absorption is strong, the index is uncertain too, even at long wavelengths. In a magnet one shift for all transitions is crude, and those within an ion's own shell, which colour many such crystals, are missing.", "The remaining notes are on the crystal's structure and ground state.", "The crystal's relaxation began in space group R-3c with 10 atoms in the primitive cell, and ended within 0.03 Å of the higher symmetry of space group Pm-3m.", "The crystal lies 40 meV per atom above another structure of this formula, one from the Materials Project in space group C222_1."]}, "run_times": {"this_property": ["HSE06 single point (10 atoms, 4×4×4 k-mesh, spin-polarised): 19 s on 16 vCPUs (Intel Xeon).", "r²SCAN+U single point with independent-particle optics (10 atoms, 7×7×7 k-mesh, 90 bands, k·p interpolation between the k-points, spin-polarised): 3.0 min on 4 vCPUs (Intel Xeon).", "r²SCAN+U single point with independent-particle optics (10 atoms, 7×7×7 k-mesh, 1 k-point for the optics, 33 empty bands, spin-polarised): 82 s on 4 vCPUs (Intel Xeon).", "Together these used 22 vCPU-minutes."]}}